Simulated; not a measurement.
{"formula": "Pd6Au2Ga", "space_group": "P4_2/mnm", "property": "relaxed structure and formation energy", "method": {"name": "r²SCAN", "program": "dft", "known_error": "On alloys and other crystals with few anions or none in our tests, it missed measured formation enthalpies by 0.05 eV per atom and volumes by 1.5% on average. Its competing phases and elements may have used any of our builds. Put on one zero, their energies agreed within 0.13 meV per atom in nine of ten, but about one magnetic run in fifty ended in another state."}, "notes": ["A learned potential took the relaxation's first steps, and DFT finished it. No distortion of lower symmetry was looked for, except any that an order of spins or orbitals brings, so the crystal may be unstable against one.", "The values with spin–orbit coupling rest on a further run, with no atom moved. All the others leave it out.", "The hull is built from a list of measured and predicted phases of these elements, in the same method. Most of those were relaxed by a learned potential and then loosely by DFT, which in a few left the potential's cell as it was.", "In our tests the cohesive energies of 22 transition metals missed by 0.4 eV per atom on average, and a compound carries its elements' errors in proportion.", "The states at the Fermi level are averaged over about 0.1 eV.", "A label such as Pd1 counts that element's sites, in the structure's order.", "The formation energy is relative to fcc Pd (ferromagnetic in r²SCAN, unlike the real metal; the moments lower that metal by about 10 meV per Pd atom), fcc Au and α-Ga.", "Our list of phases has no other structure of this formula, so none was compared."], "values": {"formation_energy_eV_per_atom": -0.243, "energy_above_hull_meV_per_atom": 36, "cohesive_energy_eV_per_atom": 4.05, "band_gap_eV": 0.0, "states_at_fermi_level_per_eV_per_atom": 0.42, "unenhanced_sommerfeld_coefficient_mJ_per_K2_per_mol_of_atoms": 0.98, "density_g_per_cm3": 13.17, "volume_Å3_per_atom": 15.45, "magnetic_order": "none", "formation_energy_with_spin_orbit_eV_per_atom": -0.249, "band_gap_with_spin_orbit_eV": 0.0, "states_at_fermi_level_with_spin_orbit_per_eV_per_atom": 0.42, "dimensions_of_bonding": 3, "is_polar": false, "nearest_neighbours_Å": {"Pd–Ga": 2.59, "Pd–Au": 2.7}, "neighbours": {"Pd1": "2 Ga at 2.59 Å, 4 Au (2 at 2.75 and 2 at 2.86 Å) and 6 Pd (2 at 2.83 and 4 at 2.91 Å)", "Pd2": "3 Au (1 at 2.70 and 2 at 2.73 Å), 1 Ga at 2.71 Å and 8 Pd at 2.82 to 2.91 Å [cuboctahedron]", "Au": "10 Pd at 2.70 to 2.86 Å and 2 Ga at 3.06 Å [cuboctahedron]", "Ga": "8 Pd (4 at 2.59 and 4 at 2.71 Å) and 4 Au at 3.06 Å [distorted cuboctahedron]"}, "lowest_mixture_of_other_formulas": [{"formula": "PdAu", "space_group": "I4_1/amd", "share_of_atoms": 0.444, "formation_energy_eV_per_atom": -0.111, "structure_is_from": "our own calculations"}, {"formula": "Pd5Ga", "space_group": "Pnma", "share_of_atoms": 0.389, "formation_energy_eV_per_atom": -0.351, "structure_is_by_analogy": true}, {"formula": "Pd13Ga5", "space_group": "C2/m", "share_of_atoms": 0.167, "formation_energy_eV_per_atom": -0.558, "structure_is_from": "the Materials Project"}], "energy_above_that_mixture_meV_per_atom": 36}, "structure": {"cell": {"a": 8.21, "c": 4.124}, "sites": [["Pd", "4f", 0.3655, 0.3655, 0], ["Pd", "8i", 0.0228, 0.3299, 0], ["Au", "4g", 0.305, 0.695, 0], ["Ga", "2a", 0, 0, 0]], "relaxed_in": "r²SCAN", "before_relaxation": {"source": "a calculated one from the Alexandria database", "space_group": "P4_2/mnm", "cell": {"a": 8.279, "c": 4.172}, "sites": [["Pd", "4f", 0.3631, 0.3631, 0], ["Pd", "8i", 0.0215, 0.3302, 0], ["Au", "4g", 0.3068, 0.6932, 0], ["Ga", "2a", 0, 0, 0]]}}, "notes_on_the_results": {"notes": ["The relaxed crystal is itself among the listed phases, one from Alexandria.", "No lower state came from starting with parallel spins."]}, "run_times": {"relaxation_and_ground_state": ["The learned potential PET-MAD, first guess at the structure, which DFT may not use (18 atoms): 15 s on 4 vCPUs (AMD EPYC).", "r²SCAN single point, 4 runs (18 atoms): from 19 s (108 k-points, light settings) to 38 s (108 k-points, spin-polarised, light settings) on 4 vCPUs (Intel Xeon), summing to 1.9 min.", "r²SCAN single point (18 atoms, 350 k-points): 17 s on 16 vCPUs (Intel Xeon).", "r²SCAN relaxation (18 atoms, 160 k-points, 5 steps): 15 s on 16 vCPUs (Intel Xeon).", "r²SCAN single point with band energies (18 atoms, 160 k-points, bands at 103 k-points): 26 s on 16 vCPUs (Intel Xeon).", "r²SCAN single point with density of states (18 atoms, 64 k-points, 512-point k-mesh for the density of states): 25 s on 16 vCPUs (AMD EPYC).", "r²SCAN+SOC single point with density of states (18 atoms, 64 k-points, 512-point k-mesh for the density of states): 58 s on 16 vCPUs (Intel Xeon).", "Together these used 46 vCPU-minutes."]}}